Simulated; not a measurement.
{"film": "amorphous In–Zn oxide (In:Zn = 1:3)", "defect": "one Cl in place of an O", "series": "Cl atoms in place of O in amorphous In–Zn oxide (In:Zn = 1:3), from site to site", "method": "Plane-wave PAW DFT in our DFT code, at the one k-point (¼, ¼, ¼) and at the film's own fixed lattice. r²SCAN found the structures, with the middle of a smooth cutoff at 330 eV in the searches and then at 540 eV. HSE06, DD-PBE0 and HISS are single points at those structures, at 510 eV. DD-PBE0 has 1/ε∞ = 0.252 of exact exchange, by the film's calculated ε∞, and HISS is a double range-separated hybrid. An even number of electrons was relaxed without spin, and then tested for a lower magnetic state in r²SCAN, but not in the hybrids. \"HSE06, relaxed\" is no single point, but has each structure converged again in HSE06. At each charge DFT relaxed starting structures about the site. Where a first round of those gave a form of the wanted sort, with an even number of electrons, a learned potential proposed more. The lowest form of that sort was taken, which needn't be the lowest in the cell. Where hops were searched, it then settled, step by step, into any lower minimum that it reaches with its charge kept, either over less than 0.2 eV or, if that minimum is no hop away, by a way no higher than its lowest hop. The film wasn't annealed about it. At +1 it's the ion Cl⁻ at the chosen O's site, or within 2.5 Å of it. At −1, r²SCAN searched for a form that traps two further electrons on metals, of which one lies within 4.2 Å of that site or of the ion. Where there is none, or the level (+1/−1) lies over the conduction edge, it's a shallow donor as far as this search shows, and any such trap is at most metastable. Its starts had the ion at or beside its site, so that form and level are for an ion that has had no time to diffuse away. Parting into a neutral vacancy and a distant ion is often lower, and is estimated apart, where both were calculated. That adds the vacancy's formation energy to that of the added ion that is its cell's lowest in r²SCAN, with no interaction or barrier. Charge 0 wasn't searched, since all three traps of one electron that we tested gave it to the band in a larger cell. A formation energy has the Fermi level at the same method's conduction edge, counts Cl from ½Cl₂ and O from ½O₂ at rest, and has Kumagai and Oba's correction for a charge's images. A level (q/q′) is the Fermi level at which those charges' lowest forms tie. Unless they say otherwise, levels are counted from the same method's conduction edge in the perfect cell, with its atoms at rest, so a positive one is in the band. The valence edge is that cell's highest filled level, and a level under it means that the holes would rather be in the band. Two charges' forms may lie at different places, and what is calculated from both then includes the energy of that move. The edges are from a 2×2×2 mesh through Γ. Electrons that spread over more than a quarter of the atoms are the band's, and give no value. Atoms' charges and spins, lengths and harmonic wavenumbers are r²SCAN's, the last with all but the defect's own atoms held. A free energy adds the ideal gases, those atoms' modes and an O₂'s spin states, less the chosen O's three modes for each O of the film that those atoms include or replace, and no other change in the film's vibrations or edges. To see whether the glass itself had relaxed, each of r²SCAN's forms was undone and relaxed, which can miss a gain. A form one hop away wasn't, and may include one. It's the end of a hop that was recorded, and others may end lower. In, Ga and Zn count as bonded to O, F or N within 2.65, 2.35 and 2.5 Å, and to Cl within 0.35 more. Two anions are bonded within 2.1 Å, or 2.3 with Cl. A metal's count of O leaves out an added O₂. Its bond to O is broken or made if it passes that length by 0.15 Å on both sides. Coordinates are in Å from the middle of the defect's anions, or from the O that has most of a lone hole, as are a form's distances to the chosen site and to other forms. The film's change leaves out any atom that is added or taken out, with its bonds.", "film's_making": "The film is modelled by 7 cubic, periodic and stoichiometric cells of 153 atoms, with no surface and no hydrogen of their own. A learned potential cooled each from a melt, at 30 K/ps from 1,900 to 700 K, at no pressure. Most compositions were cooled more slowly, but those like this one then tend to crystallise. 3 more of this film's cells were dropped for beginning to crystallise. r²SCAN relaxed the cells to zero pressure, though a cube keeps a shear stress of about 1 GPa, and aged them: it put a vacancy (neutral, and +2) or a proton at each O, or a hydride beside each metal atom, relaxed, undid that and relaxed again, and kept any form that was over 0.04 eV lower with no O–O or metal–metal bond. A wider search can still find lower ones. A sputtered or ALD film isn't made so, and its structure may differ.", "known_errors": "At 30 sites of ten such defects in three compositions, r²SCAN's search was repeated with up to twice the starts and other random shakes. Of their 55 forms, 51 kept their energy within 0.05 eV. The other four differed by 0.3 to 0.5 eV (20 to 35% of r²SCAN's mean gap), two each way, so a search can miss a lower form. The two that fell were among the five traps beside F or Cl, so the level (+1/−1) may well be too high, there by 0.15 eV. In cells four times as large, relaxed again in r²SCAN at the lower cutoff and with no new search, 55 formation energies moved by 0.13 eV, and 39 levels by 0.12 (root mean squares; both about 9% of that gap). Those of charged added O, of two holes and of two trapped electrons moved by up to 0.5. At the same structures, 16 r²SCAN levels differed in VASP by 0.04 eV, and 47 formation energies by 0.08 (root mean squares; 3 and 6% of that gap). At 15 sites this defect's formation energy at +1 was higher there, by 0.13 eV (9%) on average, for a reason that we haven't traced. From each method's conduction edge, 27 two-electron levels of added O, and of N, F or Cl in an O's place, lay on average 0.60 eV higher in r²SCAN than in the RPA with G₀W₀'s edge, and 0.42 higher in HSE06 (20 and 14% of G₀W₀'s gap). DD-PBE0's and HISS's differed from the RPA's by 2 and 4% of it (root mean squares).", "lab_check": "No energy or level of this defect in an amorphous film was compared with a measurement, so those and their trends with composition are unchecked. In crystals, the enthalpies of making ZnCl₂, GaCl₃ and InCl₃ from their metals' oxides and Cl₂, with O₂ given off, were compared with measured ones, at 298 K and with r²SCAN's harmonic modes. HSE06's were 0.06 eV off for each Cl (a root mean square; 25% of these small enthalpies), within our bar of 0.2 eV, r²SCAN's 28%, DD-PBE0's 24% and HISS's 9%. HSE06's changes between metals were off by 12% of the measured changes, within our bar of 50%. None has dispersion, which would lower these open crystals, so errors may cancel there. HSE06's gap of amorphous InGaZnO₄ is 21% under measured ones, and DD-PBE0's and HISS's are 8 to 9% over.", "cell": {"atoms": "In18 Zn54 O81", "side_Å": 12.42, "film's_density_g/cm³": 6.03}, "site": "cell 7, site 131 (InZn3), an O that was chosen at random, apart from its cell's others", "that_O_in_the_perfect_film": {"its_metals_(and_how_many_O_each_has)": "Zn at 1.98 Å (4 O), Zn at 2.03 Å (5 O), Zn at 2.04 Å (4 O), In at 2.06 Å (5 O)", "Bader_charge_e": -1.28, "electron's_potential_energy_over_the_mean_at_O_eV": 0.02, "atoms_within_3.5_Å_of_it_xyz": "O 0.00 0.00 0.00; Zn -0.93 1.66 0.57; Zn 0.70 -0.17 -1.89; Zn 1.88 0.29 0.74; In -1.01 -1.70 0.56; O 2.16 1.06 -1.02; O 0.10 -1.83 2.29; O 0.56 2.95 0.51; O -0.17 -2.00 -2.43; O -2.72 -1.42 -0.74; O -1.73 1.32 2.31; O -2.21 2.10 -0.90; O 0.04 1.49 -2.92; O 2.88 -1.37 1.04; In 1.14 2.82 -1.49"}, "cell's_gap_eV": {"r²SCAN": 0.84, "HSE06": 1.93, "DD-PBE0": 2.64, "HISS": 2.81, "HSE06, relaxed": 1.99}, "calculated_static_permittivity_in_the_correction": 13.3, "charges": [{"charge": "+1", "starting_structures": "23, of which 1 went to another place or bonding", "it_is": "a chloride ion", "its_anions": [{"atom": "Cl", "its_metals_(and_how_many_O_each_has)": "In at 2.41 Å (4 O), Zn at 2.44 Å (4 O), Zn at 2.46 Å (4 O), Zn at 2.57 Å (3 O)", "Bader_charge_e": -0.64}], "from_the_chosen_site_Å": 0.24, "film's_change": {"furthest_move": "Zn by 0.70 Å", "move_over_0.5_Å": "1 Zn"}, "atoms_within_3.5_Å_xyz": "Cl 0.00 0.00 0.00; In -1.06 -2.12 0.46; Zn 0.94 -0.35 -2.23; Zn -0.96 2.16 0.69; Zn 2.48 0.30 0.60; O 2.31 0.82 -1.23; O 0.22 -2.18 2.06; O 0.81 2.90 0.35; O -1.64 1.24 2.25; O -2.10 2.11 -0.95; O -2.62 -1.58 -0.87; O -0.01 -2.11 -2.59; O 0.23 1.33 -3.08; In 1.32 2.65 -1.65", "its_own_atoms'_wavenumbers_cm⁻¹": [324, 222, 140], "formation_energy_eV": {"r²SCAN": 1.37, "HSE06": 1.64, "DD-PBE0": 1.94, "HISS": 1.98, "HSE06, relaxed": 1.68}, "of_which_the_images'_correction_in_r²SCAN_eV": 0.11, "to_add_for_a_free_energy_eV": {"against": "1 bar of Cl₂ and 0.2 bar of O₂", "100 °C": -0.04}}, {"charge": "−1", "starting_structures": "42, of which 31 shared their charge with a band, or had no bond to hold it", "it_is": "a chloride ion, with two electrons trapped near it", "its_anions": [{"atom": "Cl", "its_metals_(and_how_many_O_each_has)": "Zn at 2.43 Å (4 O), Zn at 2.62 Å (4 O), Zn at 2.70 Å (4 O), Zn at 2.75 Å (4 O)", "Bader_charge_e": -0.7}], "trapped_electrons": {"of_the_highest_filled_level": "In with 4 O has 19% (and gains 0.68 e), Zn with 3 O has 11% (and gains 0.25 e), Zn with 4 O has 6% (and gains 0.14 e)", "closest_of_those_metals": "In–Zn at 2.82 Å, against 3.36 in the perfect film"}, "from_the_chosen_site_Å": 4.6, "film's_change": {"furthest_move": "O by 1.32 Å", "move_over_0.5_Å": "5 O and 3 Zn", "bonds_broken": "3 Zn–O", "bonds_made": "2 In–O and 2 Zn–O"}, "atoms_within_3.5_Å_xyz": "Cl 0.00 0.00 0.00; Zn -0.56 2.36 -0.04; Zn 1.68 -1.93 0.53; Zn -0.91 -1.42 2.11; Zn 2.29 1.46 -0.49; Zn -0.89 -2.53 -1.17; O 1.13 -2.35 -1.33; O -1.97 1.65 -1.44; O 2.53 0.83 1.40; O -1.59 -2.52 0.70; Zn 1.46 -0.76 -2.58; O 0.84 2.61 -1.44; Zn 1.28 0.19 2.82; O -0.66 0.34 3.02; O 0.99 -1.98 2.30; Zn -0.64 1.70 -2.74; O -1.59 -1.41 -2.58; O 3.00 0.06 -1.63", "its_own_atoms'_wavenumbers_cm⁻¹": [247, 175, 150], "trapped_electrons'_Kohn–Sham_level_from_the_conduction_edge_eV": {"r²SCAN": 0.17, "HSE06": -0.32, "DD-PBE0": -0.96, "HISS": -0.69, "HSE06, relaxed": -0.47}, "formation_energy_eV": {"r²SCAN": 3.03, "HSE06": 3.05, "DD-PBE0": 2.75, "HISS": 2.97, "HSE06, relaxed": 3.0}, "of_which_the_images'_correction_in_r²SCAN_eV": 0.06, "to_add_for_a_free_energy_eV": {"against": "1 bar of Cl₂ and 0.2 bar of O₂"}}], "between_the_charges'_forms_in_r²SCAN_Å": {"+1 and −1": 4.8}, "levels_from_the_conduction_edge_eV": {"(+1/−1)": {"r²SCAN": 0.83, "HSE06": 0.71, "DD-PBE0": 0.4, "HISS": 0.49, "HSE06, relaxed": 0.66}}, "stablest_of_these_charges_at_the_conduction_edge,_before_any_hop": {"r²SCAN": "+1", "HSE06": "+1", "DD-PBE0": "+1", "HISS": "+1", "HSE06, relaxed": "+1"}, "those_methods_agree_on_it": true, "formation_energy_of_this_site's_bare_vacancy,_before_any_settling_elsewhere,_by_charge_eV": {"+2": {"r²SCAN": 2.19, "HSE06": 2.4, "DD-PBE0": 3.03, "HISS": 3.36, "HSE06, relaxed": 2.45}, "0": {"r²SCAN": 3.24, "HSE06": 3.04, "DD-PBE0": 3.07, "HISS": 3.43, "HSE06, relaxed": 3.04}}, "energy_of_filling_it_from_½Cl₂,_with_electrons_at_the_conduction_edge_eV": {"from charge 0 to +1": {"r²SCAN": -1.87, "HSE06": -1.4, "DD-PBE0": -1.13, "HISS": -1.45, "HSE06, relaxed": -1.36}, "from charge +2 to +1": {"r²SCAN": -0.82, "HSE06": -0.76, "DD-PBE0": -1.09, "HISS": -1.38, "HSE06, relaxed": -0.78}}, "if_it_parts_into_that_vacancy_and_a_distant_ion": {"added_ions_compared_in_this_cell": 1, "formation_energy_of_the_lowest_at_−1_eV": {"r²SCAN": -0.44, "HSE06": -0.35, "DD-PBE0": -0.68, "HISS": -0.98, "HSE06, relaxed": -0.37}, "its_sum_with_the_neutral_vacancy's_eV": {"r²SCAN": 2.8, "HSE06": 2.7, "DD-PBE0": 2.39, "HISS": 2.44, "HSE06, relaxed": 2.67}, "that_sum_over_the_searched_form_at_−1_eV": {"r²SCAN": -0.23, "HSE06": -0.36, "DD-PBE0": -0.36, "HISS": -0.52, "HSE06, relaxed": -0.34}, "level_(+1/−1)_with_that_sum,_from_the_conduction_edge_eV": {"r²SCAN": 0.71, "HSE06": 0.53, "DD-PBE0": 0.22, "HISS": 0.23, "HSE06, relaxed": 0.49}, "note": "The bare vacancy is shallow in r²SCAN, so the band may take its electrons."}, "notes": ["At charge −1 the ion lies 4.6 Å from its site, so that form may be better seen as an added ion near a neutral vacancy.", "At charge −1, in r²SCAN, the highest filled level lies over the conduction edge or within 0.3 eV of it, so in a larger cell the band may take its electrons.", "In r²SCAN, HSE06, DD-PBE0, HISS and relaxed HSE06 it's a shallow donor here, unless the ion can leave its site behind, and this form at −1 is at most metastable."], "note_on_the_runs": "A run of rough relaxations has up to four, with the time of all and the steps of the longest.", "run_times": ["rough r²SCAN relaxations of a search, in our DFT code, 28 runs (153 atoms): 77 to 1,387 s each on 4 vCPUs (AMD EPYC, Intel Xeon).", "relaxations with a learned potential, and not DFT (153 atoms): 5 s on one shared H100.", "r²SCAN relaxation and single point, in our DFT code, 3 runs (153 atoms): 125 to 486 s each on 8 vCPUs (AMD EPYC, Intel Xeon).", "single points in HSE06, DD-PBE0, HISS, with the search for lower states, in our DFT code, 2 runs (153 atoms): 39 to 60 s each on one H100.", "HSE06 relaxation and single point, in our DFT code, 2 runs (153 atoms): 26 to 54 s each on one H100.", "r²SCAN force constants by finite differences, in our DFT code, 3 runs (153 atoms): 171 to 964 s each on 8 vCPUs (AMD EPYC, Intel Xeon).", "the molecule Cl₂ in each method, with its modes, in our DFT code (2 atoms): 154 s on 8 vCPUs (AMD EPYC).", "the molecule O₂ in each method, in our DFT code (2 atoms): 72 s on one H200.", "rough r²SCAN relaxations of a search, in our DFT code (153 atoms): 7 s on one H200.", "r²SCAN relaxation and single point, in our DFT code (153 atoms): 12 s on one H200.", "single points in HSE06, DD-PBE0, HISS, with the search for lower states, in our DFT code (153 atoms): 45 s on one H200.", "HSE06 relaxation and single point, in our DFT code (153 atoms): 32 s on one H200.", "single points in r²SCAN, HSE06, DD-PBE0, HISS, with the search for lower states, in our DFT code (153 atoms): 113 s on one H200.", "single points in HSE06, with the search for lower states, in our DFT code (153 atoms): 38 s on one H200."]}